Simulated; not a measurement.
{"formula": "Sc12HfAl3", "space_group": "P4/mmm", "property": "electric field gradients and quadrupole couplings", "method": {"name": "r²SCAN", "program": "dft", "known_error": "In our tests on 74 crystals, none a known magnet or with a U, 83 quadrupole couplings lay typically 10% from the measured ones, but small ones can be far off, and in four salts with nearly degenerate d orbitals Fe's Mössbauer splittings were mostly 1.6 to 3 times too large."}, "notes": ["The gradients are for atoms at rest. Vzz is the tensor's principal value of largest size. A coupling is the size of eQVzz/h, for the isotope's tabulated quadrupole moment Q (Stone, IAEA, INDC(NDS)-0833, 2021). A site's number counts its element's sites in the structure's order.", "Spin–orbit coupling is left out, which can move the gradients at and beside Hf. In our tests it moved some heavy elements' by next to nothing, and Bi's in Bi₂Se₃ by over half.", "The gradients are those of the magnetic state, whose order, uneven filling of the orbitals or slight distortion can give a site a gradient or an asymmetry that the structure's symmetry forbids. Where it makes a site's atoms differ, the largest is given. An NQR line leaves out the hyperfine field of that order, which would split it.", "The remaining notes are on the crystal's structure and ground state.", "r²SCAN can give a metal moments that are too large, or that the real one lacks, and can choose the wrong order."], "caution": "Some of these results are doubtful; see the notes after them.", "structure": {"cell": {"a": 4.473, "c": 17.949}, "sites": [["Sc", "1a", 0, 0, 0], ["Sc", "1b", 0, 0, 0.5], ["Sc", "2g", 0, 0, 0.2571], ["Sc", "4i", 0, 0.5, 0.1293], ["Sc", "4i", 0, 0.5, 0.3758], ["Hf", "1c", 0.5, 0.5, 0], ["Al", "1d", 0.5, 0.5, 0.5], ["Al", "2h", 0.5, 0.5, 0.2547]], "relaxed_in": "r²SCAN", "starting_structure": "a calculated one from the Alexandria database"}, "values": {"sites": {"Sc1": {"Vzz_1e21_V_per_m2": 2.1, "asymmetry": 0.0, "isotope": "45Sc", "quadrupole_coupling_size_MHz": 11.2, "highest_NQR_line_MHz": 2.4}, "Sc2": {"Vzz_1e21_V_per_m2": -1.25, "asymmetry": 0.0, "isotope": "45Sc", "quadrupole_coupling_size_MHz": 6.66, "highest_NQR_line_MHz": 1.43}, "Sc3": {"Vzz_1e21_V_per_m2": -0.72, "asymmetry": 0.0, "isotope": "45Sc", "quadrupole_coupling_size_MHz": 3.81, "highest_NQR_line_MHz": 0.816}, "Sc4": {"Vzz_1e21_V_per_m2": -0.87, "asymmetry": 0.58, "isotope": "45Sc", "quadrupole_coupling_size_MHz": 4.65, "highest_NQR_line_MHz": 0.96}, "Sc5": {"Vzz_1e21_V_per_m2": 0.47, "asymmetry": 0.98, "isotope": "45Sc", "quadrupole_coupling_size_MHz": 2.5, "highest_NQR_line_MHz": 0.48}, "Hf": {"Vzz_1e21_V_per_m2": -4.98, "asymmetry": 0.0, "isotope": "177Hf", "quadrupole_coupling_size_MHz": 406, "highest_NQR_line_MHz": 86.9}, "Al1": {"Vzz_1e21_V_per_m2": 0.1, "asymmetry": 0.0, "Vzz_axis": "along c", "isotope": "27Al", "quadrupole_coupling_size_MHz": 0.357, "highest_NQR_line_MHz": 0.107}, "Al2": {"Vzz_1e21_V_per_m2": 0.47, "asymmetry": 0.0, "Vzz_axis": "along c", "isotope": "27Al", "quadrupole_coupling_size_MHz": 1.66, "highest_NQR_line_MHz": 0.499}}}, "ground_state": {"method": "r²SCAN", "program": "dft", "energy_above_hull_meV_per_atom": 59, "magnetic_order": "ferrimagnetic"}, "notes_on_the_results": {"notes": ["By Löwdin's projections, Al1's p orbital along the axis of Vzz holds 0.96 electrons, and the two across it 0.98 each on average; Al2's p orbital along the axis of Vzz holds 0.95 electrons, and the two across it 0.99 each on average. These counts move charge from anions to cations, so they compare only between sites with like neighbours, and to about 0.03 electron. In our tests an imbalance of under 0.2 electron followed the gradient poorly.", "At Sc1, Sc2, Sc3, Sc4, Sc5 and Hf, a coarser mesh of k-points may change the gradient by up to a quarter, or by 0.04 × 10²¹ V/m² where it is small.", "Where the asymmetry is near 1, Vzz's sign and axis say little."]}, "run_times": {"this_property": ["r²SCAN single point with electric field gradients, 2 runs (16 atoms, spin-polarised): 52 s (256 k-points) and 63 s (512 k-points) on 16 vCPUs (AMD EPYC).", "r²SCAN single point (16 atoms, 676 k-points, spin-polarised): 91 s on 16 vCPUs (AMD EPYC).", "Together these used 55 vCPU-minutes."]}}